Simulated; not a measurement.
{"formula": "K3Os2P3", "space_group": "P2_1/m", "property": "relaxed structure and formation energy", "method": {"name": "r²SCAN", "program": "our DFT code", "known_error": "On compounds other than oxides and halides in our tests, it missed measured formation enthalpies by 0.06 eV per atom and volumes by 1.6% on average. Its competing phases and elements may have used any of our builds. Put on one zero, their energies agreed within 0.13 meV per atom in nine of ten, but about one magnetic run in fifty ended in another state."}, "notes": ["A learned potential took the relaxation's first steps, and DFT finished it. No distortion of lower symmetry was looked for, except any that an order of spins or orbitals brings, so the crystal may be unstable against one.", "The values with spin–orbit coupling rest on a further run, with no atom moved. All the others leave it out. In our tests on six compounds, our DFT code and VASP differed by 0.01 eV per atom on average in the coupling's effect on the formation energy.", "The hull is built from a list of measured and predicted phases of these elements, in the same method. Most of those were relaxed by a learned potential and then loosely by DFT, which in a few left the potential's cell as it was.", "In our tests the cohesive energies of 22 transition metals missed by 0.4 eV per atom on average, and a compound carries its elements' errors in proportion.", "The states at the Fermi level are averaged over about 0.1 eV.", "A label such as K1 counts that element's sites, in the structure's order.", "The formation energy is relative to bcc K, hcp Os and black P (measured enthalpies usually start from red P or else from white P, which lies higher).", "Our list of phases has no other structure of this formula, so none was compared."], "structure": {"cell": {"a": 7.219, "b": 5.711, "c": 9.748, "beta": 109.01}, "sites": [["K", "2e", 0.0372, 0.25, 0.1506], ["K", "2e", 0.3525, 0.25, 0.9387], ["K", "2e", 0.959, 0.25, 0.5886], ["Os", "4f", 0.4862, 0.5002, 0.3507], ["P", "2e", 0.3234, 0.25, 0.4658], ["P", "2e", 0.6638, 0.25, 0.2621], ["P", "2e", 0.716, 0.25, 0.8156]], "relaxed_in": "r²SCAN", "before_relaxation": {"source": "a guess, made by putting other elements into another crystal's structure, and relaxing or resizing it with learned potentials", "space_group": "P2_1/m", "cell": {"a": 7.242, "b": 5.686, "c": 9.936, "beta": 109.7}, "sites": [["K", "2e", 0.0354, 0.25, 0.1482], ["K", "2e", 0.3584, 0.25, 0.9392], ["K", "2e", 0.9638, 0.25, 0.5915], ["Os", "4f", 0.4875, 0.5008, 0.3559], ["P", "2e", 0.3226, 0.25, 0.464], ["P", "2e", 0.6652, 0.25, 0.2681], ["P", "2e", 0.7178, 0.25, 0.8117]]}}, "values": {"formation_energy_eV_per_atom": -0.48, "energy_above_hull_meV_per_atom": 0, "cohesive_energy_eV_per_atom": 4.1, "band_gap_eV": 0.0, "states_at_fermi_level_per_eV_per_atom": 0.62, "unenhanced_sommerfeld_coefficient_mJ_per_K2_per_mol_of_atoms": 1.47, "density_g_per_cm3": 5.16, "volume_Å3_per_atom": 23.75, "magnetic_order": "none", "formation_energy_with_spin_orbit_eV_per_atom": -0.468, "band_gap_with_spin_orbit_eV": 0.0, "states_at_fermi_level_with_spin_orbit_per_eV_per_atom": 0.59, "dimensions_of_bonding": 3, "is_polar": false, "nearest_neighbours_Å": {"Os–P": 2.27, "K–P": 3.09}, "neighbours": {"K1": "5 P at 3.09 to 3.33 Å [distorted KP₅ trigonal bipyramid]", "K2": "6 P (2 at 3.22, 2 at 3.44 and 2 at 3.86 Å), 4 K (2 at 3.53, 1 at 3.54 and 1 at 3.66 Å) and 2 Os at 3.67 Å [1 more P at 4.35 Å]", "K3": "7 P (5 at 3.20 to 3.45 and 2 at 3.89 Å), 5 K (2 at 3.49, 1 at 3.66 and 2 at 3.82 Å) and 4 Os (2 at 3.73 and 2 at 3.74 Å) [1 more P at 4.35 Å]", "Os": "4 P (1 at 2.27, 1 at 2.29 and 2 at 2.35 Å) and 3 Os (2 at 2.85 and 1 at 2.86 Å) [OsP₄ tetrahedron, angles 103 to 116°]", "P1": "4 Os at 2.35 Å and 4 K (1 at 3.09, 1 at 3.23 and 2 at 3.45 Å)", "P2 and P3": "2 Os at 2.27 to 2.29 Å (77 to 78° apart) and 7 K (5 at 3.20 to 3.44 and 2 at 3.86 to 3.89 Å)"}, "shortest_distances_of_other_pairs_Å": {"K–Os": 3.5}, "lowest_mixture_of_other_formulas": [{"formula": "KOsP", "space_group": "P4/nmm", "share_of_atoms": 0.708, "formation_energy_eV_per_atom": -0.446, "structure_is_from": "OQMD"}, {"formula": "K5P4", "space_group": "C2/m", "share_of_atoms": 0.25, "formation_energy_eV_per_atom": -0.54, "structure_is_by_analogy": true}, {"formula": "OsP2", "space_group": "Pnnm", "share_of_atoms": 0.042, "formation_energy_eV_per_atom": -0.607, "structure_is_from": "the Materials Project"}], "energy_above_that_mixture_meV_per_atom": -4}, "notes_on_the_results": {"notes": ["Through its 4 P, Os shares edges with 3 Os, and corners with 2 Os (Os–P–Os 118°). That count leaves out K.", "The relaxed crystal is itself among the listed phases, one built by analogy with a form of K₃Al₂As₃.", "No lower state came from starting with parallel or opposed spins."]}, "run_times": {"relaxation_and_ground_state": ["The learned potential PET-MAD, first guess at the structure, which DFT may not use (16 atoms): 11 s on 4 vCPUs (Intel Xeon).", "Our DFT code, r²SCAN single point, 3 runs (16 atoms): from 10 s (90 k-points, light settings) to 40 s (24 k-points, spin-polarised) on 4 vCPUs, summing to 73 s.", "Our DFT code, r²SCAN single point, 9 runs: from 7 s (16 atoms, 100 k-points, light settings) to 37 s (32 atoms, 50 k-points, spin-polarised, light settings) on 16 vCPUs, summing to 2.6 min.", "Our DFT code, r²SCAN relaxation (16 atoms, 96 k-points, 6 steps): 28 s on 16 vCPUs (Intel Xeon).", "Our DFT code, r²SCAN single point with band energies (16 atoms, 120 k-points, bands at 198 k-points): 20 s on 16 vCPUs (Intel Xeon).", "Our DFT code, r²SCAN single point with density of states (16 atoms, 60 k-points, 480-point k-mesh for the density of states): 19 s on 16 vCPUs (Intel Xeon).", "Our DFT code, r²SCAN+SOC single point with density of states (16 atoms, 60 k-points, 480-point k-mesh for the density of states): 1.7 min on 16 vCPUs (Intel Xeon).", "Together these used 93 vCPU-minutes."]}}